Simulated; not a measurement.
{"formula": "K2InCrF6", "space_group": "Pmmn", "property": "magnetic ground state among collinear orders", "method": {"name": "r²SCAN+U (U = 1 eV on Cr)", "program": "dft", "known_error": "On oxides and halides with a U in our tests, it told rightly whether a magnet has a net moment or is an antiferromagnet in 158 of 184, missed measured ordered moments by 0.3 μB on average, and gave an order to 10 of 11 that really have none. Its competing phases and elements may have used any of our builds. Put on one zero, their energies agreed within 0.13 meV per atom in nine of ten, but about one magnetic run in fifty ended in another state."}, "notes": ["The moments are spins alone, and a site's is that within a sphere whose radius is about 0.4 of its atom's shortest bond.", "In our tests on five chlorides and bromides, the gap in r²SCAN with a U was up to 1.5 eV too narrow. We have tested no fluoride, whose gap may be several eV too narrow."], "caution": "Some of these results are doubtful; see the notes after them.", "values": {"magnetic_order": "ferromagnetic", "kind_of_order_is_decided_in_this_method": false, "net_moment_μB_per_formula_unit": 3.0, "magnetisation_T": 0.19, "site_moments_μB": {"Cr": 2.38}, "list_of_orders": [{"order": "spins opposed in none of the Cr–Cr pairs at 5.71 Å, none at 5.89 Å and all at 7.11 Å", "energy_meV_per_magnetic_atom": -0.2}, {"order": "spins opposed in half of the Cr–Cr pairs at 5.71 Å, none at 5.89 Å and half at 7.11 Å", "energy_meV_per_magnetic_atom": -0.1}, {"order": "parallel spins", "energy_meV_per_magnetic_atom": 0}, {"order": "spins opposed in half of the Cr–Cr pairs at 5.71 Å, all at 5.89 Å and half at 7.11 Å", "energy_meV_per_magnetic_atom": 0.0}, {"order": "spins opposed in all of the Cr–Cr pairs at 5.71 Å, none at 5.89 Å and none at 7.11 Å", "energy_meV_per_magnetic_atom": 0.0}]}, "structure": {"origin_choice": 2, "cell": {"a": 5.886, "b": 8.578, "c": 7.207}, "sites": [["K", "4e", 0.25, 0.03, 0.2024], ["In", "2a", 0.25, 0.25, 0.7223], ["Cr", "2b", 0.25, 0.75, 0.8366], ["F", "4e", 0.25, 0.5257, 0.8437], ["F", "4f", 0.516, 0.25, 0.3402], ["F", "4f", 0.5186, 0.25, 0.9673]], "relaxed_in": "r²SCAN+U (U = 1 eV on Cr)", "starting_structure": "a calculated one from the Alexandria database"}, "ground_state": {"method": "r²SCAN+U", "program": "dft", "energy_above_hull_meV_per_atom": 65}, "notes_on_the_results": {"notes": ["By their coarse meshes of k-points, the list's energies can be several meV off.", "The lowest orders that were compared lie within 1 meV per magnetic atom of each other, so in this method the crystal would order only below about 10 K, if at all, unless other pairs of spins couple more strongly.", "The magnetic order is undecided, since the lowest states are too close to rank with confidence. One of them has opposed spins and no net moment, and the values are for another.", "No state is clearly lower than this one, of those found from nine collinear starts. The list's distances and energies, per Cr, are from rougher runs with fewer k-points, on the structure relaxed from parallel spins. With the full k-points, and relaxed only where that promised a gain, the best other state lies 0.2 meV per Cr lower. That is so slight that parallel spins are shown by convention. The gap depends on the order: in r²SCAN+U and on the same k-points, another state, with opposed spins and no net moment, has a gap that is 0.23 eV wider. The list leaves out further states, from +0.1 up."]}}